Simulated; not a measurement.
{"formula": "Fe2Pt", "space_group": "Fd-3m", "property": "relaxed structure and formation energy", "method": {"name": "r²SCAN", "program": "our DFT code", "known_error": "On magnetic metals in our tests, it missed measured formation enthalpies by 0.08 eV per atom and volumes by 2% on average. Its competing phases and elements may have used any of our builds. Put on one zero, their energies agreed within 0.13 meV per atom in nine of ten, but about one magnetic run in fifty ended in another state."}, "notes": ["A learned potential took the relaxation's first steps, and DFT finished it. No distortion of lower symmetry was looked for, except any that an order of spins or orbitals brings, so the crystal may be unstable against one.", "The values with spin–orbit coupling rest on a further run, with no atom moved and the spins started along c. All the others leave it out. In our tests on six compounds, our DFT code and VASP differed by 0.01 eV per atom on average in the coupling's effect on the formation energy.", "The hull is built from a list of measured and predicted phases of these elements, in the same method. Most of those were relaxed by a learned potential and then loosely by DFT, which in a few left the potential's cell as it was.", "In our tests the cohesive energies of 22 transition metals missed by 0.4 eV per atom on average, and a compound carries its elements' errors in proportion.", "The states at the Fermi level are averaged over about 0.1 eV.", "The formation energy is relative to ferromagnetic bcc Fe and fcc Pt.", "r²SCAN puts the magnetic metals Cr, Fe and Co too low in energy beside many of their compounds, so one that has been made can seem unstable, most of all where that element is among its competing phases. In our tests, the formation energies of CoSb, Co₂P, Zr₂Co, HfCo₂, FeGe, FeSi and Cr₃Si lay about 0.1 to 0.2 eV per atom above measured ones, but those of Pt's alloys with Cr or Fe (CrPt₃, FePt, FePt₃ and Fe₃Pt) lay about as far below.", "r²SCAN can give a metal moments that are too large, or that the real one lacks, and can choose the wrong order."], "values": {"formation_energy_eV_per_atom": -0.162, "energy_above_hull_meV_per_atom": 90, "cohesive_energy_eV_per_atom": 5.17, "band_gap_eV": 0.0, "states_at_fermi_level_per_eV_per_atom": 0.47, "unenhanced_sommerfeld_coefficient_mJ_per_K2_per_mol_of_atoms": 1.1, "density_g_per_cm3": 13.1, "volume_Å3_per_atom": 12.96, "magnetic_order": "ferromagnetic", "kind_of_order_is_decided_in_this_method": true, "net_moment_μB_per_formula_unit": 6.01, "formation_energy_with_spin_orbit_eV_per_atom": -0.151, "band_gap_with_spin_orbit_eV": 0.0, "states_at_fermi_level_with_spin_orbit_per_eV_per_atom": 0.45, "dimensions_of_bonding": 3, "is_polar": false, "nearest_neighbours_Å": {"Fe–Fe": 2.4, "Fe–Pt": 2.81}, "neighbours": {"Fe": "6 Fe at 2.40 Å and 6 Pt at 2.81 Å [icosahedron]", "Pt": "12 Fe at 2.81 Å and 4 Pt at 2.93 Å"}, "lowest_mixture_of_other_formulas": [{"formula": "Fe3Pt", "space_group": "Pm-3n", "share_of_atoms": 0.667, "formation_energy_eV_per_atom": -0.207, "structure_is_from": "Alexandria"}, {"formula": "FePt", "space_group": "P4/mmm", "share_of_atoms": 0.333, "formation_energy_eV_per_atom": -0.341, "structure_is_from": "the Materials Project"}], "energy_above_that_mixture_meV_per_atom": 90}, "structure": {"origin_choice": 2, "cell": {"a": 6.776}, "sites": [["Fe", "16c", 0, 0, 0], ["Pt", "8b", 0.375, 0.375, 0.375]], "relaxed_in": "r²SCAN", "before_relaxation": {"source": "a calculated one from the Open Quantum Materials Database", "space_group": "Fd-3m", "origin_choice": 2, "cell": {"a": 6.758}, "sites": [["Fe", "16c", 0, 0, 0], ["Pt", "8b", 0.375, 0.375, 0.375]]}}, "notes_on_the_results": {"notes": ["Another structure of this formula, one from Alexandria in space group I4_1/amd, lies 55 meV per atom below the crystal. That structure has a formation energy of −0.217 eV per atom and 13.4 Å³ per atom, and is listed with 12 atoms in its primitive cell. On its own mesh of k-points, that structure's gap is zero in r²SCAN.", "The Fe₃Pt in the mixture lies 52 meV per atom below a measured form, which is in space group Pm-3m (COD 1523353)."]}, "run_times": {"relaxation_and_ground_state": ["The learned potential PET-OMat, first guess at the structure, which DFT may not use (6 atoms): 10 s on 4 vCPUs (AMD EPYC).", "Our DFT code, r²SCAN single point, 9 runs: from 5 s (6 atoms, 8×8×8 k-mesh, light settings) to 26 s (12 atoms, 256 k-points, spin-polarised, light settings) on 4 vCPUs (AMD EPYC), summing to 2.1 min.", "Our DFT code, r²SCAN single point (12 atoms, 700 k-points, spin-polarised): 14 s on 16 vCPUs (AMD EPYC).", "Our DFT code, r²SCAN relaxation (6 atoms, 8×8×8 k-mesh, spin-polarised, 5 steps): 12 s on 4 vCPUs (AMD EPYC).", "Our DFT code, r²SCAN relaxation, 2 runs (spin-polarised, 6 steps): 13 s (6 atoms, 8×8×8 k-mesh) and 17 s (12 atoms, 256 k-points) on 16 vCPUs (AMD EPYC).", "Our DFT code, r²SCAN single point with band energies (6 atoms, 11×11×11 k-mesh, bands at 108 k-points, spin-polarised): 19 s on 4 vCPUs (AMD EPYC).", "Our DFT code, r²SCAN single point with density of states (6 atoms, 6×6×6 k-mesh, 12×12×12 k-mesh for the density of states, spin-polarised): 12 s on 4 vCPUs (AMD EPYC).", "Our DFT code, r²SCAN+SOC single point with density of states (6 atoms, 6×6×6 k-mesh, 12×12×12 k-mesh for the density of states): 20 s on 16 vCPUs (AMD EPYC).", "Together these used 29 vCPU-minutes."]}}